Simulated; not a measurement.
{"formula": "Hf2TaFe3", "space_group": "P4/mmm", "property": "magnetocrystalline anisotropy and orbital moments", "method": {"name": "r²SCAN with spin–orbit coupling, in the projected form, by second variation, summed by tetrahedra", "program": "dft", "known_error": "On 20 ferromagnetic metals in our tests, given their measured structures and orders, it had the measured easy direction for 16 and the anisotropy constant within a factor of two for 10, but another order can reverse its sign. r²SCAN has no unique form for spins that can tilt. On 60 random magnets with small cells, in the DFT code but with smearing, older PAW data and coarser k-meshes, the spin–orbit part in its multicollinear form, which we trust less, differed from the projected form's by a median of 21%, and had the other sign for 6. In the projected form, second variation came within 10% of self-consistent runs for 56 of the 58 of those that had both."}, "notes": ["In the calculated order, spins are parallel out to 2.95 Å, and opposed in half of the Fe1–Fe1 pairs at 3.10 Å and in half of the Fe2–Fe2 pairs at 3.10 Å. An element's sites are numbered as they come in the structure. The real crystal's pattern can be another.", "With so heavy an element, second variation can be a third off a self-consistent result.", "The anisotropy is for 0 K, and includes the dipolar energy. We haven't tested the orbital moments against measurements.", "The remaining notes are on the crystal's structure and ground state.", "r²SCAN puts the magnetic metals Cr, Fe and Co too low in energy beside many of their compounds, so one that has been made can seem unstable, most of all where that element is among its competing phases.", "r²SCAN can give a metal moments that are too large, or that the real one lacks, and can choose the wrong order."], "caution": "The crystal's structure or ground state is in some doubt; see the notes after the results.", "structure": {"cell": {"a": 3.096, "c": 9.44}, "sites": [["Hf", "2g", 0, 0, 0.3328], ["Ta", "1a", 0, 0, 0], ["Fe", "1d", 0.5, 0.5, 0.5], ["Fe", "2h", 0.5, 0.5, 0.156]], "relaxed_in": "r²SCAN", "starting_structure": "a calculated one from the Alexandria database"}, "values": {"anisotropy_constant_MJ_per_m3": 2.06, "anisotropy_energy_meV_per_magnetic_atom": 0.39, "easy_axis": "b", "hard_axis": "a", "direction_is_clear_of_the_k_point_error": true, "orbital_moments_μB": {"spins along b": {"Fe1": 0.006, "Fe2": 0.028}, "spins along c": {"Fe1": 0.008, "Fe2": 0.019}}}, "ground_state": {"method": "r²SCAN", "program": "dft", "energy_above_hull_meV_per_atom": 87, "magnetic_order": "antiferromagnetic"}, "notes_on_the_results": {"notes": ["Spin–orbit coupling is added to the collinear state by second variation. In r²SCAN the spin moments within atomic spheres are Fe1 ±1.17, Fe2 ±1.38 μB.", "The easiest direction is b. Spins along c cost 0.388 meV per magnetic atom more, and along a, the hardest, 0.425. The barrier between the first two is K = 2.06 MJ/m³, to within about 0.08 from the k-points and how they are summed. The order has less symmetry than the crystal, and this is for the domain whose spins are reversed by the shortest step along b and kept by that along a.", "In meV per magnetic atom, the energy along c less that along b is made of +0.43 from spin–orbit coupling in second variation with smearing, −0.03 from removing the smearing and −0.01 from the dipolar fields between the atoms (without a sample's shape). Half the change in each element's spin–orbit energy is Hf +0.21, Ta +0.35, Fe −0.12. That splits what two elements cause together equally between them, and would add up to the first part if second order were exact.", "Orbital moments are means over a site's atoms, projected on orthogonalised (Löwdin) atomic orbitals, in second variation, and positive where parallel to the atom's spin.", "The dipolar part is summed over the spin density of the run without spin–orbit coupling. It leaves out each atom's field on itself, taking an atom to be all the points that lie nearest to it.", "In its projected form, r²SCAN sees the spin density only along the direction that is being tested, so a tilt of the spins away from that direction has no exchange field.", "The finest k-mesh has 5,400 points. The directions' energies are summed on it by tetrahedra, which have no smearing but converge more slowly with the k-mesh. The density, the spin and orbital moments and the elements' shares have a Gaussian smearing of 0.1 eV. The PAW data and the cutoff, of 561 eV, are the defaults of the DFT code.", "The remaining notes are on the crystal's structure and ground state.", "In its magnetic order, a distortion strains the crystal by up to 1.0%, which is averaged out in the structure that is given."]}, "run_times": {"this_property": ["r²SCAN single point (12 atoms, 200 k-points, spin-polarised): 63 s on 8 vCPUs (Intel Xeon).", "NumPy and SciPy, dipolar sum over the spin density: 9 s on 8 vCPUs (Intel Xeon).", "r²SCAN single point with force-theorem magnetic anisotropy, continued from the converged state, 2 runs (12 atoms, 200 k-points, spin-polarised): 14 min (1,600-point k-mesh for the non-self-consistent bands) and 29 min (5,400-point k-mesh for the non-self-consistent bands) on 8 vCPUs (Intel Xeon).", "Together these used 5.9 vCPU-hours."]}}